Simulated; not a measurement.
{"formula": "K2BaThTe4", "space_group": "P2/m", "property": "effective masses", "method": {"name": "r²SCAN+rVV10 without spin–orbit coupling or phonons, as the bare bands' conductivity masses, averaged over each edge's carriers at 300 K", "program": "The DFT code and BoltzTraP2 26.3.1", "known_error": "We have no test on the bands of thorium, whose masses depend strongly on the functional."}, "notes": ["A carrier's mass is the harmonic mean over directions.", "The distance to the next band is the least at one k-point, among the states within 0.1 eV of the edge.", "In reality an actinide's 5f bands are much changed by spin–orbit coupling and by correlation, which are left out, so the figures for any edge that is made of them are only a rough guide.", "The remaining notes are on the crystal's structure and ground state.", "The gap in r²SCAN+rVV10 is typically 20 to 30% too narrow, by our tests.", "With spin–orbit coupling a gap in r²SCAN+rVV10 is usually too narrow, so it needn't be nearer the real one than the gap without."], "structure": {"cell": {"a": 8.385, "b": 4.743, "c": 8.489, "beta": 108.45}, "sites": [["K", "1a", 0, 0, 0], ["K", "1e", 0.5, 0.5, 0], ["Ba", "1f", 0, 0.5, 0.5], ["Th", "1g", 0.5, 0, 0.5], ["Te", "2m", 0.271, 0, 0.7258], ["Te", "2n", 0.2824, 0.5, 0.2815]], "relaxed_in": "r²SCAN+rVV10", "starting_structure": "a calculated one from the Alexandria database"}, "values": {"electron_mass_mₑ": 0.75, "electron_masses_by_direction_mₑ": {"along b": 0.43, "along [101]": 0.7, "along [10−1]": 3.6}, "electron_density_of_states_mass_mₑ": 0.94, "effective_density_of_conduction_states_at_300_K_per_cm3": 2.3e+19, "conduction_bottom_at": "Γ", "distance_to_the_next_conduction_band_eV": 0.73, "hole_mass_mₑ": 0.82, "hole_masses_by_direction_mₑ": {"along b": 0.42, "at 3° from the normal to the bc plane": 1.1, "at 3° from c": 2.8}, "hole_density_of_states_mass_mₑ": 1.0, "effective_density_of_valence_states_at_300_K_per_cm3": 2.7e+19, "valence_top_at": "Γ", "distance_to_the_next_valence_band_eV": 0.1}, "ground_state": {"method": "r²SCAN+rVV10", "program": "dft", "energy_above_hull_meV_per_atom": 26, "magnetic_order": "none"}, "run_times": {"this_property": ["r²SCAN+rVV10 single point with band energies, 6 runs (8 atoms, 32 k-points): from 13 s (bands at 52 k-points) to 32 s (bands at 320 k-points) on 16 vCPUs (Intel Xeon), summing to 1.9 min.", "BoltzTraP2, band interpolation and Boltzmann transport (8 atoms, 6 bands, 810 irreducible k-points): 24 s on 4 vCPUs (AMD EPYC).", "Together these used 33 vCPU-minutes."]}}